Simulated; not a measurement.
{"fragment": "CO", "formula": "CO", "covered_by": "CO*, 8 in the cell, or 7.3 a nm²", "face": "Ir(211)", "about": "Part of a network of reactions for the thermal atomic layer deposition of Ir on itself. The slab was cut from the crystal at rev-vdW-DF2's lattice (a = 3.859 Å), and is 8.5 Å thick, with its lowest 50% of atoms held. It has (111) terraces three atoms wide, between (100) steps. In rev-vdW-DF2's tests of this slab with Cl, CO and an adatom, a finer k-mesh than the energies' moved an energy of adsorption by up to 0.008 eV (0.4%), a wider cell (where the site was the same) by 0.009 eV (0.5%), and more held layers by 0.02 eV (1.2%), where the percentages are of those energies' mean size.", "method": "Plane-wave PAW DFT in our DFT code. rev-vdW-DF2 made the structures and vibrations, from starts that learned potentials proposed, and r²SCAN+rVV10, optB88-vdW and RPBE are single points on those structures. optB88-vdW is close kin to rev-vdW-DF2, so their agreement shows little. RPBE has no dispersion, so it binds large fragments too weakly, to the slab and to each other. A star marks what is adsorbed. Energies are electronic, with no zero-point energy unless they say so. PET-MAD ran with D3 dispersion. The slab is Ir72, with its lowest 36 atoms held, in a cell of 1.09 nm² by 25 Å, with a dipole correction. Its k-mesh is 2×2 shifted for structures and 3×3 shifted for energies, which are extrapolated from a Gaussian smearing of 0.2 eV. Each energy had a search for lower electronic states. rev-vdW-DF2's also tested for a magnet, and the other methods have spin only where it found one. In a bond or a structure the slab's atoms are marked (s) and the layer's (l), and z is from the slab's highest atom under the layer alone. Atoms count as bonded within 1.22 times the sum of their covalent radii plus 0.1 Å, and hollows of different stacking aren't told apart. Wavenumbers are with the slab held still, so by the reduced mass the stretch of a bond to one of its atoms is too low, by up to about half where that atom is much the lighter. The layer is held still too, so the stretch of a heavy atom's bond to one of its light atoms can be several times too low. The layer's copies are spectators, and whatever the equation names is added to them. Every structure has that same count, which stay whole on the slab but are arranged anew, and its energy is taken against the layer alone, as its own search arranged it, which needn't be the lowest way. What is added can squeeze the spectators into the rest of a small cell, which can cost more than on a wide face at this coverage. Only a metal atom that is added, bare or in a complex, may bond to spectators, and not if one of its ligands is their like. Any other bond to one counts as another species, and so as another step. Whether such a layer would form, or last at a process's temperature, isn't tested here.", "the_layer_alone_in_rev-vdW-DF2": {"copies_by_their_bonds": {"C to 1 Ir": 8}}, "known_errors": ["Against 9 binding energies of H, O and small molecules on Ru, Rh and Ir, derived from measurements, the mean absolute error was 0.33 eV (29% of the mean size) in rev-vdW-DF2, 0.49 (43%) in r²SCAN+rVV10, 0.33 (29%) in optB88-vdW and 0.29 (25%) in RPBE. In rev-vdW-DF2, all of them were too strong. RPBE's error is mostly that of NH₃ and two alkanes, which it binds too weakly or not at all. In rev-vdW-DF2, 7 differences between them of over 0.2 eV (0.61 on average) were 25% off, and 100% had the right sign. So rev-vdW-DF2 missed our pass mark (0.2 eV and 25%, with differences under 50% off and 85% right in sign). Trends between faces are barely tested. No measured case had a halogen, a precursor or a large ligand, or was on Mo or a compound.", "That check is of clean faces. Among spectators only two values were checked, water's binding among O on Ru and CO's barrier to burning among O on Rh (with 0.44 of a layer, against the measured 0.5), and the mean absolute error was 0.18 eV (20% of the mean size) in rev-vdW-DF2, 0.33 (37%) in r²SCAN+rVV10, 0.18 (21%) in optB88-vdW and 0.27 (30%) in RPBE. These are too few for a pass.", "A lower arrangement may exist. A fragment that is no step's reactant has seldom had such a start.", "Of 161 random states and tops on covered faces, a search twice as long from another seed found one lower by over 0.1 eV for 29 (18%), by 1.12 eV at most, and only a higher one for 25. It found one for 1 of the 2 that had none.", "In 14 random cases with no spin in the narrower cells, VASP's r²SCAN+rVV10 gave the saddles' heights over their two ends within 0.008 eV of this program's on average (1.0% of their mean size), and 0.04 eV at worst."], "search": "The learned potential PET-MAD relaxed 68 starts, and then 32 changes to the lowest. Another learned potential relaxed the lowest again. DFT relaxed 5 of the proposed structures.", "reaction": "CO(g) → CO*", "its_energy_eV": {"covered": {"rev-vdW-DF2": -2.06, "r²SCAN+rVV10": -2.24, "optB88-vdW": -2.03, "RPBE": -1.39, "range": "0.85 eV, 44% of their mean size (0.21 eV without RPBE)", "signs": "agree"}, "clean": {"rev-vdW-DF2": -2.45, "r²SCAN+rVV10": -2.71, "optB88-vdW": -2.4, "RPBE": -2.14}}, "rise_from_the_clean_face_eV": {"rev-vdW-DF2": 0.4, "r²SCAN+rVV10": 0.47, "optB88-vdW": 0.37, "RPBE": 0.75, "range": "0.38 eV, 76% of their mean size (0.10 eV without RPBE)", "signs": "agree"}, "in_rev-vdW-DF2": {"bonded": "C to 2 Ir", "bonded_on_the_clean_face": "C to 1 Ir", "bonds_to_the_slab_Å": {"C1–Ir(s)": [2.04, 2.04]}, "own_bonds_Å": {"C1–O2": 1.18}, "bader_charge_e": -0.24, "bader_charges_e": {"C1": 0.8, "O2": -1.04}, "work_function_eV": {"the_layer_alone": 6.34, "with_it": 6.45}, "wavenumbers_cm-1": "59 186 314 385 396 1821", "to_the_nearest_spectators_Å": ["O2–O(l) 3.24", "O2–O(l) 3.24", "C1–C(l) 3.66"], "structure_Å": "C1 0.00 0.00 1.26; O2 0.39 0.48 2.26; Ir(s) -1.54 0.20 -0.07; Ir(s) 0.51 -1.46 -0.07; O(l) 3.63 0.60 2.24; O(l) -0.16 3.67 2.24; C(l) -3.06 1.95 1.76"}, "run_times": ["a search for a fragment's layers with the learned potential PET-MAD (116 atoms): 2,679 s on 16 vCPUs (AMD EPYC).", "anneals by molecular dynamics, and relaxations with a learned potential, and not DFT (88 atoms): 122 s on one shared H100.", "relaxations with a learned potential, and not DFT, 2 runs (88 to 90 atoms): 2 s each on one shared H100.", "rev-vdW-DF2 relaxation of a slab in our DFT code, 10 runs (88 to 90 atoms): 186 to 480 s each on 16 vCPUs (AMD EPYC, Intel Xeon).", "rev-vdW-DF2 single point on a slab in our DFT code, with a search for lower electronic states, 4 runs (88 to 90 atoms): 34 to 812 s each on 16 vCPUs (AMD EPYC, Intel Xeon).", "a search for a fragment's poses with the learned potential PET-MAD (74 atoms): 159 s on 16 vCPUs (AMD EPYC).", "a search for a fragment's poses among spectators with the learned potential PET-MAD (90 atoms): 432 s on 16 vCPUs (Intel Xeon).", "r²SCAN+rVV10 single point on a slab in our DFT code, with a search for lower electronic states, 2 runs (88 to 90 atoms): 312 to 319 s each on 16 vCPUs (AMD EPYC, Intel Xeon).", "optB88-vdW single point on a slab in our DFT code, with a search for lower electronic states, 2 runs (88 to 90 atoms): 84 to 187 s each on 16 vCPUs (AMD EPYC, Intel Xeon).", "RPBE single point on a slab in our DFT code, with a search for lower electronic states, 2 runs (88 to 90 atoms): 64 to 103 s each on 16 vCPUs (AMD EPYC, Intel Xeon).", "rev-vdW-DF2 force constants of an adsorbate by finite differences in our DFT code (90 atoms): 234 s on 16 vCPUs (AMD EPYC)."]}